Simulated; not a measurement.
{"formula": "HfTi3C4", "space_group": "Pm-3m", "property": "optical response and colour of a metal", "method": {"name": "r²SCAN", "program": "dft", "known_error": "In our tests on 21 metals, its reflectance near 633 nm missed the measured one by 4 percentage points in the median, but by 19 to 28 in copper, TiN and AuAl₂, and in an earlier test by 38 in VN."}, "notes": ["The spectrum is that of independent particles, without local fields or spin–orbit coupling. The free electrons' damping isn't calculated, but taken as 0.1 eV. The transitions between bands are smeared by 0.1 eV, and their lifetimes, which would smooth peaks and dips, are left out.", "A reflectance is a flat surface's at normal incidence, and the colour is that of its mirror reflection in daylight. They and ε are means over polarisations. The film is free-standing and has that mean ε, and the sunlight is AM1.5G. The sphere is far smaller than the wavelength, and a value for a range is a mean over photon energy.", "The lowest plasmon is taken as the first energy at which ε₁ rises through zero with an ε₂ under 2, or under 5 if that zero is sharp. The strongest peak of energy loss can lie far higher. Over 8 eV ε₁ often grazes zero, so the plasmon can be many eV wide, and another zero could have counted. Its energy hasn't been tested against measurement."], "structure": {"cell": {"a": 4.419}, "sites": [["Hf", "1a", 0, 0, 0], ["Ti", "3c", 0, 0.5, 0.5], ["C", "1b", 0.5, 0.5, 0.5], ["C", "3d", 0.5, 0, 0]], "relaxed_in": "r²SCAN", "starting_structure": "a calculated one from the Alexandria database"}, "values": {"unscreened_plasma_energy_of_free_electrons_eV": 3.43, "lowest_plasmon_eV": 11.37, "interband_onset_eV": null, "reflectance_percent": {"450 nm": 45, "550 nm": 46, "633 nm": 47, "650 nm": 47}, "permittivity_at_633_nm": {"ε1": 6.1, "ε2": 18}, "interband_ε2": {"0.5 eV": 37, "0.75 eV": 32, "1 eV": 26, "1.25 eV": 21, "1.5 eV": 18, "2 eV": 17, "3 eV": 16, "5 eV": 11}, "colour_CIELAB": {"L*": 74, "a*": 0, "b*": 1, "C*": 1}, "sunlight_absorbed_by_an_opaque_piece_percent": 49, "daylight_through_a_10_nm_film_percent": 26, "absorption_of_a_small_sphere_in_water_um2_per_um3": {"400 to 700 nm": 13, "700 to 1350 nm": 5.9}, "mean_interband_ε2_from_800_to_2500_nm": 27}, "ground_state": {"method": "r²SCAN", "program": "dft", "energy_above_hull_meV_per_atom": 54, "magnetic_order": "none"}, "notes_on_the_results": {"notes": ["The mean ε₁ first rises through zero at 0.89 eV, but with an ε₂ of 31 that is too damped to count as a plasmon. The lowest zero that is sharp, or has little loss, is the plasmon at 11.37 eV.", "The mean ε₂ of the transitions between bands is already over 1 at 0.3 eV, the lowest energy that is looked at, so no onset is given. A clear window, in which it stays under 1 just above the plasmon, is looked for only where the plasmon lies under 5 eV.", "The absorption of a small sphere of it in water has no strong, clear peak between 0.5 and 5 eV, but rises to 42 μm² per μm³ by 5 eV. The sphere's plasmon needs ε₁ near −3.5 and a small ε₂."]}, "run_times": {"this_property": ["r²SCAN single point with independent-particle optics (8 atoms, 686 k-points, 50 empty bands): 3.0 min on 4 vCPUs (AMD EPYC)."]}}